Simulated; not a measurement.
{"layers_of": "NiCp", "formula": "NiC5H5", "series": "Only the coverage changes.", "abbreviations": {"Cp": "cyclopentadienyl, C5H5"}, "face": "NiAl(100)", "about": "Part of a network of reactions for the thermal atomic layer deposition of NiAl on itself. The slab was cut from the crystal at rev-vdW-DF2's lattice (a = 2.881 Å), and is 8.6 Å thick, with its lowest 57% of atoms held and Al outermost. In rev-vdW-DF2 its surface energy is 26% above that of the lowest face that was tried, (110), at chemical potentials midway between those of the film's equilibria with its two neighbouring solids. In rev-vdW-DF2's tests of this slab with Cl, CO and an adatom, a finer k-mesh than the energies' moved an energy of adsorption by up to 0.02 eV (1.4%), a wider cell (where the site was the same) by 0.007 eV (0.4%), and more held layers by 0.03 eV (1.9%), where the percentages are of those energies' mean size.", "method": "Plane-wave PAW DFT in our DFT code. rev-vdW-DF2 made the structures and vibrations, from starts that learned potentials proposed, and r²SCAN+rVV10, optB88-vdW and RPBE are single points on those structures. optB88-vdW is close kin to rev-vdW-DF2, so their agreement shows little. RPBE has no dispersion, so it binds large fragments too weakly, to the slab and to each other. A star marks what is adsorbed. Energies are electronic, with no zero-point energy unless they say so. PET-MAD ran with D3 dispersion. The slab is Al72Ni54, with its lowest 72 atoms held, in a cell of 1.49 nm² by 27.5 Å, with a dipole correction. Its k-mesh is 2×2 shifted for structures and 3×3 shifted for energies, which are extrapolated from a Gaussian smearing of 0.2 eV. Each energy had a search for lower electronic states. rev-vdW-DF2's also tested for a magnet, and the other methods have spin only where it found one. Each layer is the lowest that was found with every copy whole and touching the slab, and with no atom of the slab over about 1.8 Å from its site. It has to repeat with the cell, so an order that doesn't fit is missed. Copies may not come within bonding distance, of about 1.25 single bonds, except by metal, Si or B atoms, or as bare P. Nothing here tests a layer against breaking up, or against a compound of the film. The cell holds only a few copies, and some counts can't pack evenly in it. So where the binding jumps, and by how much, depends on the cell as well as on the ligand. ", "known_errors": ["Against 9 binding energies of H, O and small molecules on Ru, Rh and Ir, derived from measurements, the mean absolute error was 0.33 eV (29% of the mean size) in rev-vdW-DF2, 0.49 (43%) in r²SCAN+rVV10, 0.33 (29%) in optB88-vdW and 0.29 (25%) in RPBE. In rev-vdW-DF2, all of them were too strong. RPBE's error is mostly that of NH₃ and two alkanes, which it binds too weakly or not at all. In rev-vdW-DF2, 7 differences between them of over 0.2 eV (0.61 on average) were 25% off, and 100% had the right sign. So rev-vdW-DF2 missed our pass mark (0.2 eV and 25%, with differences under 50% off and 85% right in sign). Trends between faces are barely tested. No measured case had a halogen, a precursor or a large ligand, or was on Mo or a compound.", "Against the 7 densest layers seen in vacuum on Ru and Rh, the mean absolute error was 0.10 of a layer (17% of the mean size) in rev-vdW-DF2, 0.14 (23%) in r²SCAN+rVV10, 0.10 (17%) in optB88-vdW and 0.08 (14%) in RPBE. Ours end where one more molecule binds by under 30 kT, partly at assumed temperatures, and Cl's and Br's were 56% and 31% too dense in rev-vdW-DF2, though slow sticking may limit the measured ones. Against 2 measured falls of binding with coverage on Ru, the mean absolute error was 0.18 eV (41% of the mean size) in rev-vdW-DF2, 0.15 (34%) in r²SCAN+rVV10, 0.18 (40%) in optB88-vdW and 0.07 (16%) in RPBE. So rev-vdW-DF2 met our pass mark (20% in the layers, and 0.2 eV and 50% in the falls). No measured case was of a large ligand, or on Mo or a compound.", "For 42 random fragments and faces, a search twice as long from another seed differed by 0.010 eV a copy on average over 216 counts (4% of their mean change with coverage), and 0.24 at worst, where no atom of the slab had moved by over 0.8 Å. Where one had, it was 0.037 eV a copy on average over 69 counts (11% of their mean change with coverage), and 0.23 at worst.", "In 54 random cases with no spin in the narrower cells, VASP's r²SCAN+rVV10 gave the changes in a copy's mean energy with coverage within 0.011 eV of this program's on average (2.4% of their mean size), and 0.05 eV at worst."], "search": "At each count the learned potential PET-MAD began 64 to 96 relaxations, of ordered and random arrangements and of changes to the lowest. Another learned potential also ranked the lowest, with short anneals. DFT relaxed up to 5 of each count, and a lower one may exist.", "reaction": "Ni(solid) + 5 CH4(g) → Ni(Cp)* + 7.5 H2(g)", "how_to_read": "A further copy's energy is the mean for those added since the row before. Structures have z from the clean slab's highest atom, and leave out H. Distances between copies leave out H.", "clean_face_in_rev-vdW-DF2": {"sides_Å": [[12.22, 0.0], [0.0, 12.22]], "repeats_of_its_smallest_cell": 18, "work_function_eV": 4.24, "highest_atoms_Å": "Ni 10.19 10.19 -1.38; Ni 6.11 10.18 -1.37; Ni 8.15 8.15 -1.38; Ni 10.18 6.11 -1.38; Ni 2.04 10.18 -1.39; Ni 4.08 8.15 -1.38; Ni 6.11 6.11 -1.38; Ni 8.14 4.07 -1.38; Ni 10.18 2.04 -1.38; Ni 0.00 8.15 -1.38; Ni 2.04 6.11 -1.38; Ni 4.07 4.08 -1.38; Ni 6.11 2.04 -1.38; Ni 8.15 0.00 -1.38; Ni 0.00 4.07 -1.38; Ni 2.03 2.04 -1.38; Ni 4.07 0.00 -1.38; Ni 0.00 0.00 -1.38; Al 10.18 8.15 0.00; Al 6.11 8.15 0.00; Al 8.15 6.11 0.00; Al 10.18 4.08 0.00; Al 2.04 8.15 0.00; Al 4.08 6.11 0.00; Al 6.11 4.07 0.00; Al 8.15 2.04 0.00; Al 10.19 0.00 0.00; Al 0.00 6.11 0.00; Al 2.04 4.07 0.00; Al 4.07 2.04 0.00; Al 6.11 0.00 0.00; Al 8.15 10.18 0.00; Al 0.00 2.03 0.00; Al 2.04 0.00 0.00; Al 4.07 10.18 0.00; Al 0.00 10.18 0.00"}, "layers": [{"copies": 1, "per_nm²": 0.7, "each_further_copy_eV": {"rev-vdW-DF2": 3.53, "r²SCAN+rVV10": 4.08, "optB88-vdW": 3.54, "RPBE": 4.71, "range": "1.18 eV, 30% of their mean size (0.55 eV without RPBE)", "signs": "agree"}, "in_rev-vdW-DF2": {"copies_by_their_bonds": {"Ni to 4 Al and 1 Ni": 1}, "bonds_to_the_slab_Å": {"Ni–Al": "2.45 to 2.46", "Ni–Ni": "2.75"}, "mean_bader_charge_e": -1.39, "work_function_eV": 3.84, "largest_move_of_a_slab_atom_Å": 0.07, "structure_Å": "Ni 8.15 4.08 1.35; C 6.87 3.91 3.03; C 7.59 5.15 3.09; C 8.99 4.84 3.14; C 9.13 3.42 3.11; C 7.82 2.84 3.04"}}, {"copies": 2, "per_nm²": 1.3, "each_further_copy_eV": {"rev-vdW-DF2": 3.64, "r²SCAN+rVV10": 4.24, "optB88-vdW": 3.62, "RPBE": 4.88, "range": "1.26 eV, 31% of their mean size (0.62 eV without RPBE)", "signs": "agree"}, "mean_of_all_copies_eV": {"rev-vdW-DF2": 3.59, "r²SCAN+rVV10": 4.16, "optB88-vdW": 3.58, "RPBE": 4.8}, "in_rev-vdW-DF2": {"copies_by_their_bonds": {"Ni to 4 Al and 1 Ni": 2}, "bonds_to_the_slab_Å": {"Ni–Al": "2.45 to 2.47", "Ni–Ni": "2.75"}, "to_the_nearest_other_copy_Å": "4.23", "mean_bader_charge_e": -1.39, "work_function_eV": 3.63, "largest_move_of_a_slab_atom_Å": 0.1, "structure_Å": "Ni 8.14 4.09 1.36; C 8.37 2.84 3.07; C 7.10 3.49 3.11; C 7.32 4.90 3.14; C 8.73 5.13 3.11; C 9.38 3.86 3.07; Ni 2.04 2.02 1.37; C 1.43 3.01 3.14; C 2.84 2.83 3.16; C 3.11 1.42 3.10; C 1.86 0.74 3.04; C 0.81 1.72 3.07"}}, {"copies": 3, "per_nm²": 2.0, "each_further_copy_eV": {"rev-vdW-DF2": 3.73, "r²SCAN+rVV10": 4.34, "optB88-vdW": 3.68, "RPBE": 5.04, "range": "1.36 eV, 32% of their mean size (0.66 eV without RPBE)", "signs": "agree"}, "mean_of_all_copies_eV": {"rev-vdW-DF2": 3.63, "r²SCAN+rVV10": 4.22, "optB88-vdW": 3.61, "RPBE": 4.88}, "in_rev-vdW-DF2": {"copies_by_their_bonds": {"Ni to 4 Al and 1 Ni": 3}, "bonds_to_the_slab_Å": {"Ni–Al": "2.46 to 2.48", "Ni–Ni": "2.74 to 2.77"}, "to_the_nearest_other_copy_Å": "3.84 to 4.15", "mean_bader_charge_e": -1.4, "work_function_eV": 3.51, "largest_move_of_a_slab_atom_Å": 0.11, "structure_Å": "Ni 8.13 4.06 1.38; C 7.40 3.01 3.07; C 6.86 4.33 3.06; C 7.95 5.26 3.13; C 9.16 4.50 3.19; C 8.82 3.11 3.15; Ni 2.05 2.01 1.38; C 0.96 2.59 3.11; C 2.22 3.27 3.09; C 3.25 2.28 3.10; C 2.63 0.99 3.14; C 1.22 1.18 3.15; Ni 0.01 8.18 1.38; C -1.05 7.77 3.18; C 0.15 6.98 3.13; C 1.26 7.87 3.06; C 0.76 9.21 3.07; C -0.67 9.15 3.14"}}, {"copies": 4, "per_nm²": 2.7, "each_further_copy_eV": {"rev-vdW-DF2": 3.81, "r²SCAN+rVV10": 4.45, "optB88-vdW": 3.73, "RPBE": 5.19, "range": "1.46 eV, 34% of their mean size (0.72 eV without RPBE)", "signs": "agree"}, "mean_of_all_copies_eV": {"rev-vdW-DF2": 3.68, "r²SCAN+rVV10": 4.28, "optB88-vdW": 3.64, "RPBE": 4.96}, "in_rev-vdW-DF2": {"copies_by_their_bonds": {"Ni to 4 Al and 1 Ni": 4}, "bonds_to_the_slab_Å": {"Ni–Al": "2.47 to 2.48", "Ni–Ni": "2.77"}, "to_the_nearest_other_copy_Å": "3.83", "mean_bader_charge_e": -1.39, "work_function_eV": 3.46, "largest_move_of_a_slab_atom_Å": 0.09, "structure_Å": "Ni 10.20 2.03 1.39; C 11.15 1.29 3.14; C 9.76 0.99 3.20; C 9.04 2.23 3.17; C 9.99 3.29 3.09; C 11.30 2.71 3.08; Ni 6.09 10.19 1.39; C 5.11 10.89 3.14; C 6.50 11.20 3.23; C 7.23 9.98 3.19; C 6.29 8.90 3.08; C 4.98 9.47 3.06; Ni 4.07 4.06 1.39; C 5.34 4.28 3.09; C 4.25 5.21 3.18; C 3.04 4.46 3.21; C 3.37 3.08 3.15; C 4.79 2.96 3.07; Ni 12.22 8.16 1.39; C 10.94 7.93 3.08; C 12.02 6.98 3.16; C 13.24 7.72 3.21; C 12.93 9.11 3.16; C 11.51 9.24 3.08"}}, {"copies": 5, "per_nm²": 3.3, "each_further_copy_eV": {"rev-vdW-DF2": 5.13, "r²SCAN+rVV10": 5.7, "optB88-vdW": 5.05, "RPBE": 7.23, "range": "2.18 eV, 38% of their mean size (0.65 eV without RPBE)", "signs": "agree"}, "mean_of_all_copies_eV": {"rev-vdW-DF2": 3.97, "r²SCAN+rVV10": 4.56, "optB88-vdW": 3.93, "RPBE": 5.41}, "in_rev-vdW-DF2": {"copies_by_their_bonds": {"Ni to 4 Al": 4, "Ni to 4 Al and 1 Ni": 1}, "bonds_to_the_slab_Å": {"Ni–Al": "2.43 to 2.53", "Ni–Ni": "2.74"}, "to_the_nearest_other_copy_Å": "3.18 to 3.89", "mean_bader_charge_e": -1.42, "work_function_eV": 3.39, "largest_move_of_a_slab_atom_Å": 0.15, "structure_Å": "Ni 1.96 6.22 1.44; C 2.45 7.03 3.43; C 2.13 5.65 3.56; C 0.81 5.45 3.07; C 0.29 6.71 2.65; C 1.33 7.69 2.86; Ni 6.00 10.09 1.46; C 5.17 10.60 3.45; C 4.45 9.54 2.82; C 5.37 8.45 2.63; C 6.64 8.86 3.12; C 6.51 10.18 3.63; Ni 10.29 10.26 1.44; C 10.80 11.90 2.68; C 9.52 11.41 3.08; C 9.69 10.07 3.55; C 11.06 9.73 3.43; C 11.75 10.84 2.88; Ni 8.13 4.08 1.39; C 9.37 4.16 3.13; C 8.56 2.98 3.18; C 7.19 3.39 3.18; C 7.15 4.82 3.14; C 8.50 5.29 3.11; Ni 2.13 1.94 1.46; C 2.67 0.41 2.83; C 1.61 1.13 3.45; C 2.03 2.47 3.62; C 3.35 2.60 3.12; C 3.77 1.32 2.64"}}, {"copies": 6, "per_nm²": 4.0, "each_further_copy_eV": {"rev-vdW-DF2": 6.43, "r²SCAN+rVV10": 7.28, "optB88-vdW": 6.28, "RPBE": 8.35, "range": "2.07 eV, 29% of their mean size (1.00 eV without RPBE)", "signs": "agree"}, "mean_of_all_copies_eV": {"rev-vdW-DF2": 4.38, "r²SCAN+rVV10": 5.02, "optB88-vdW": 4.32, "RPBE": 5.9}, "in_rev-vdW-DF2": {"copies_by_their_bonds": {"Ni to 4 Al": 6}, "bonds_to_the_slab_Å": {"Ni–Al": "2.36 to 2.57"}, "to_the_nearest_other_copy_Å": "2.69 to 3.24", "mean_bader_charge_e": -1.41, "work_function_eV": 3.66, "largest_move_of_a_slab_atom_Å": 0.14, "structure_Å": "Ni 4.04 -0.09 1.46; C 4.05 -1.14 3.43; C 2.83 -0.42 3.27; C 3.16 0.95 3.05; C 4.58 1.07 3.09; C 5.13 -0.23 3.32; Ni 10.23 1.84 1.43; C 10.13 -0.03 2.47; C 9.14 0.86 3.01; C 9.81 1.97 3.59; C 11.21 1.79 3.40; C 11.41 0.57 2.71; Ni 4.12 4.28 1.43; C 3.70 4.15 3.59; C 5.10 4.32 3.40; C 5.31 5.55 2.71; C 4.03 6.14 2.46; C 3.03 5.25 3.00; Ni 10.15 6.20 1.46; C 9.26 5.17 3.05; C 8.93 6.55 3.26; C 10.16 7.27 3.42; C 11.23 6.35 3.32; C 10.69 5.05 3.10; Ni 8.11 8.21 1.32; C 6.32 8.44 3.99; C 7.42 8.95 4.72; C 8.17 9.78 3.88; C 7.55 9.81 2.58; C 6.38 8.95 2.67; Ni 1.99 10.12 1.32; C 2.07 8.55 3.88; C 1.45 8.52 2.58; C 0.28 9.38 2.67; C 0.22 9.89 3.99; C 1.32 9.38 4.71"}}, {"copies": 7, "per_nm²": 4.7, "each_further_copy_eV": {"rev-vdW-DF2": 6.68, "r²SCAN+rVV10": 7.4, "optB88-vdW": 6.52, "RPBE": 8.81, "range": "2.29 eV, 31% of their mean size (0.88 eV without RPBE)", "signs": "agree"}, "mean_of_all_copies_eV": {"rev-vdW-DF2": 4.71, "r²SCAN+rVV10": 5.36, "optB88-vdW": 4.63, "RPBE": 6.32}, "in_rev-vdW-DF2": {"copies_by_their_bonds": {"Ni to 4 Al": 5, "C to 1 Al; Ni to 4 Al and 1 Ni": 1, "C to 1 Al; Ni to 4 Al": 1}, "bonds_to_the_slab_Å": {"C–Al": "2.43 to 2.50", "Ni–Al": "2.36 to 2.56", "Ni–Ni": "2.78"}, "to_the_nearest_other_copy_Å": "2.51 to 3.06", "mean_bader_charge_e": -1.38, "work_function_eV": 3.98, "largest_move_of_a_slab_atom_Å": 0.17, "structure_Å": "Ni 8.19 0.08 1.35; C 8.57 1.64 2.77; C 7.99 1.39 4.04; C 8.73 0.37 4.68; C 9.77 -0.02 3.84; C 9.71 0.75 2.63; Ni 4.19 4.21 1.38; C 4.20 5.31 3.37; C 5.28 5.62 2.52; C 6.03 4.41 2.29; C 5.36 3.36 2.99; C 4.26 3.93 3.68; Ni 12.35 8.28 1.42; C 12.28 8.20 3.68; C 11.54 9.29 3.16; C 12.43 10.12 2.42; C 13.73 9.52 2.48; C 13.62 8.33 3.25; Ni 6.03 10.14 1.58; C 4.65 10.46 3.24; C 4.89 9.07 3.01; C 6.27 8.80 3.24; C 6.90 10.04 3.57; C 5.91 11.05 3.57; Ni 4.01 12.19 1.42; C 2.92 12.32 5.17; C 3.77 13.11 4.42; C 3.21 13.26 3.10; C 1.93 12.59 3.14; C 1.78 11.98 4.38; Ni 10.15 6.06 1.37; C 8.89 6.16 4.90; C 8.39 5.47 3.81; C 8.48 6.33 2.63; C 9.01 7.59 3.12; C 9.27 7.48 4.48; Ni -0.11 4.01 1.47; C -0.74 5.08 3.26; C 0.69 4.99 3.14; C 1.05 3.62 3.19; C -0.14 2.85 3.32; C -1.23 3.74 3.36"}}, {"copies": 8, "per_nm²": 5.4, "each_further_copy_eV": {"rev-vdW-DF2": 8.17, "r²SCAN+rVV10": 8.98, "optB88-vdW": 8.03, "RPBE": 9.92, "range": "1.89 eV, 22% of their mean size (0.95 eV without RPBE)", "signs": "agree"}, "mean_of_all_copies_eV": {"rev-vdW-DF2": 5.14, "r²SCAN+rVV10": 5.81, "optB88-vdW": 5.06, "RPBE": 6.77}, "in_rev-vdW-DF2": {"copies_by_their_bonds": {"Ni to 4 Al": 4, "C to 1 Al; Ni to 4 Al and 1 Ni": 2, "Ni to 4 Al and 1 Ni": 2}, "bonds_to_the_slab_Å": {"C–Al": "2.43", "Ni–Al": "2.37 to 2.54", "Ni–Ni": "2.74 to 2.78"}, "to_the_nearest_other_copy_Å": "2.83 to 3.02", "mean_bader_charge_e": -1.3, "work_function_eV": 4.5, "largest_move_of_a_slab_atom_Å": 0.17, "structure_Å": "Ni 4.11 8.27 1.39; C 2.89 9.46 2.69; C 4.07 10.19 2.31; C 5.20 9.44 2.79; C 4.71 8.28 3.45; C 3.29 8.30 3.39; Ni 10.22 2.16 1.39; C 9.00 3.35 2.69; C 10.18 4.08 2.31; C 11.31 3.33 2.79; C 10.82 2.17 3.45; C 9.40 2.19 3.39; Ni 5.98 1.95 1.34; C 4.21 1.46 2.41; C 5.32 0.87 3.08; C 6.17 1.92 3.52; C 5.63 3.15 3.06; C 4.40 2.87 2.40; Ni 12.10 8.06 1.34; C 10.32 7.57 2.41; C 11.43 6.98 3.08; C 12.28 8.03 3.52; C 11.74 9.26 3.06; C 10.51 8.98 2.40; Ni 8.11 12.11 1.48; C 7.43 11.38 4.55; C 8.20 11.78 5.62; C 9.58 11.83 5.21; C 9.65 11.44 3.89; C 8.30 11.18 3.38; Ni 2.00 6.00 1.48; C 1.32 5.27 4.55; C 2.09 5.67 5.62; C 3.47 5.72 5.21; C 3.54 5.33 3.89; C 2.19 5.07 3.38; Ni 0.18 0.07 1.43; C 1.59 1.56 3.47; C 1.43 1.85 4.80; C 1.05 0.63 5.47; C 0.95 -0.38 4.54; C 1.28 0.15 3.20; Ni 6.29 6.18 1.43; C 7.70 7.67 3.47; C 7.54 7.96 4.80; C 7.16 6.74 5.47; C 7.07 5.73 4.54; C 7.39 6.26 3.20"}}], "denser_layers": "With 9 copies PET-MAD's relaxations left no such layer: two copies came within bonding distance (20 starts); a copy rose out of contact with the slab (9 starts); a copy broke up (3 starts). DFT didn't try that count. Beyond 7 in the cell further copies bind over 3.5 eV more weakly than a lone one in rev-vdW-DF2, so those rows are forced packings. A real layer may saturate well before that.", "whether_the_methods_agree_on_further_copies": {"margin_eV": 0.05, "on_each_member's_sign": {"agree": 8, "disagree": 0}, "on_each_pair's_order": {"agree": 28, "disagree": 0}}, "run_times": ["a search for a fragment's layers with the learned potential PET-MAD (236 atoms): 7,491 s on 16 vCPUs (AMD EPYC).", "anneals by molecular dynamics, and relaxations with a learned potential, and not DFT, 8 runs (137 to 214 atoms): 107 to 139 s each on one shared H100.", "relaxations with a learned potential, and not DFT, 8 runs (137 to 214 atoms): 2 to 6 s each on one shared H100.", "rev-vdW-DF2 relaxation of a slab in our DFT code, 35 runs (126 to 214 atoms): 69 to 3,485 s each on 16 vCPUs (AMD EPYC, Intel Xeon).", "rev-vdW-DF2 single point on a slab in our DFT code, with a search for lower electronic states, 8 runs (126 to 192 atoms): 41 to 1,933 s each on 16 vCPUs (AMD EPYC, Intel Xeon).", "r²SCAN+rVV10 single point on a slab in our DFT code, with a search for lower electronic states, 7 runs (126 to 192 atoms): 270 to 2,091 s each on 16 vCPUs (AMD EPYC, Intel Xeon).", "optB88-vdW single point on a slab in our DFT code, with a search for lower electronic states, 7 runs (126 to 192 atoms): 90 to 316 s each on 16 vCPUs (AMD EPYC, Intel Xeon).", "RPBE single point on a slab in our DFT code, with a search for lower electronic states, 7 runs (126 to 192 atoms): 68 to 368 s each on 16 vCPUs (AMD EPYC, Intel Xeon).", "rev-vdW-DF2 single point on a slab in our DFT code, with a search for lower electronic states, 2 runs (203 to 214 atoms): 379 to 471 s each on 32 vCPUs (AMD EPYC, Intel Xeon).", "r²SCAN+rVV10 single point on a slab in our DFT code, with a search for lower electronic states, 2 runs (203 to 214 atoms): 169 to 450 s each on 32 vCPUs (AMD EPYC, Intel Xeon).", "optB88-vdW single point on a slab in our DFT code, with a search for lower electronic states, 2 runs (203 to 214 atoms): 68 to 138 s each on 32 vCPUs (AMD EPYC, Intel Xeon).", "RPBE single point on a slab in our DFT code, with a search for lower electronic states, 2 runs (203 to 214 atoms): 108 to 188 s each on 32 vCPUs (Intel Xeon)."]}